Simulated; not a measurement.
{"formula": "Hf2FeCu3Al2", "space_group": "P3m1", "property": "plasma frequency and Fermi velocity", "method": {"name": "r²SCAN", "program": "The DFT code and BoltzTraP2 26.3.1", "known_error": "In our tests on 28 metals, its plasma frequencies missed the measured ones by 13% in the median and were mostly too high, most of all in the magnets Fe and FeSn, at 1.7 and 2.6 times the measured."}, "notes": ["BoltzTraP2 interpolated the bands from 101 irreducible k-points. The sums over the Fermi surface are at 300 K, without spin–orbit coupling. The plasma frequency is Drude's, unscreened. All electrons are taken to have one mean free path λ, which isn't calculated. Correlations that make electrons heavier are left out.", "These are the figures of the magnetic order that is given, and can change much with that order.", "The remaining notes are on the crystal's structure and ground state.", "r²SCAN puts the magnetic metals Cr, Fe and Co too low in energy beside many of their compounds, so one that has been made can seem unstable, most of all where that element is among its competing phases.", "r²SCAN can give a metal moments that are too large, or that the real one lacks, and can choose the wrong order."], "caution": "The crystal's structure or ground state is in some doubt; see the notes after the results.", "values": {"plasma_frequency_eV": 2.9, "rms_fermi_velocity_1e5_m_per_s": 3.36, "resistivity_times_mean_free_path_1e-16_ohm_m2": 21.6, "lowest_plasma_frequency_eV": 1.37, "highest_plasma_frequency_eV": 3.42, "resistivity_times_mean_free_path_along_best_axis_1e-16_ohm_m2": 15.8, "resistivity_times_mean_free_path_along_worst_axis_1e-16_ohm_m2": 82.7}, "structure": {"cell": {"a": 4.158, "c": 8.013}, "sites": [["Hf", "1a", 0, 0, 0], ["Hf", "1b", "1/3", "2/3", 0.4917], ["Fe", "1a", 0, 0, 0.3354], ["Cu", "1a", 0, 0, 0.6605], ["Cu", "1b", "1/3", "2/3", 0.1577], ["Cu", "1b", "1/3", "2/3", 0.8342], ["Al", "1c", "2/3", "1/3", 0.2481], ["Al", "1c", "2/3", "1/3", 0.7518]], "relaxed_in": "r²SCAN", "starting_structure": "a calculated one from the Open Quantum Materials Database"}, "ground_state": {"method": "r²SCAN", "program": "dft", "energy_above_hull_meV_per_atom": 90, "magnetic_order": "antiferromagnetic", "kind_of_order_is_decided_in_this_method": false}, "notes_on_the_results": {"notes": ["The plasma frequency is 3.42 eV in the ab plane and 1.37 along c, with a root mean square of 2.90. On their own k-mesh, these sums have 0.43 states per eV and atom at the Fermi level.", "The resistivity times λ is 15.8 × 10⁻¹⁶ Ω m² in the ab plane and 82.7 along c, with a harmonic mean of 21.6.", "The remaining notes are on the crystal's structure and ground state.", "The magnetic order is undecided, since the lowest states are too close to rank with confidence."]}, "run_times": {"this_property": ["r²SCAN single point with band energies, 3 runs (16 atoms, 441 k-points, spin-polarised): from 41 s (bands at 42 k-points) to 4.1 min (bands at 320 k-points) on 16 vCPUs, summing to 6.2 min.", "BoltzTraP2, band interpolation and Boltzmann transport, 2 runs (16 atoms, 18 bands): 5 s (101 irreducible k-points) and 6 s (42 irreducible k-points) on 4 vCPUs (AMD EPYC).", "Together these used 1.7 vCPU-hours."]}}